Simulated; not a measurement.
{"formula": "Ta2O5", "space_group": "Cm", "property": "point defect", "of": {"defect": "Ti on Ta's site", "site": ["Ta", "2a", 0.4796, 0, 0.4523]}, "method": {"name": "r²SCAN supercell at one k-point, searched from several starting structures in PBEsol, corrected for its size, and set against HSE06's band edges", "program": "VASP 6.6.1, with our DFT code for the band edges and the permittivity, and pydefect 0.10.1 for the correction", "known_error": "Twenty-four acceptors' levels were 0.26 eV from measured ones on average, and mostly too deep, and localised holes were up to 0.8 eV too deep; formation energies were 0.5 eV off for Schottky and Frenkel pairs, nearly all in halides, and a like calculation of neutral oxygen vacancies was 0.8 eV off."}, "notes": ["Where Ti has a partly filled d or f shell, its levels are less sure, since r²SCAN misplaces such a shell.", "This Ti has no valence electron left to give once the defect's charge is −1, so at +1 the further holes are on the host's atoms. Only the nearest neighbours are listed, so longer bonds may be left out. In such a compound of Ta, HSE06's gap may be too wide as well as too narrow, and the levels' depths err with it. The edges' error also passes into the formation energies of charged states, and of those with a shallow or localised carrier.", "The remaining notes are on the crystal's structure and ground state.", "In a wide-gap oxide of Ti, V, Nb, Ta, Mo or W, the gap in r²SCAN is typically 0 to 15% below the measured edge of absorption, by our tests."], "caution": "Some of these results are doubtful; see the notes after them.", "structure": {"cell": {"a": 12.646, "b": 6.989, "c": 7.149, "beta": 121.84}, "sites": [["Ta", "2a", 0, 0, 0], ["Ta", "2a", 0.0483, 0, 0.5536], ["Ta", "2a", 0.4796, 0, 0.4523], ["Ta", "2a", 0.5438, 0, 0.0457], ["Ta", "4b", 0.2739, 0.2641, 0.0405], ["O", "2a", 0.0739, 0, 0.3191], ["O", "2a", 0.3158, 0, 0.161], ["O", "2a", 0.5091, 0, 0.7393], ["O", "2a", 0.5946, 0, 0.3662], ["O", "2a", 0.7285, 0, 0.1449], ["O", "2a", 0.8262, 0, 0.9457], ["O", "2a", 0.9562, 0, 0.7042], ["O", "4b", 0.1249, 0.208, 0.0603], ["O", "4b", 0.165, 0.1949, 0.737], ["O", "4b", 0.4238, 0.2005, 0.9943], ["O", "4b", 0.4255, 0.269, 0.3751]], "relaxed_in": "r²SCAN", "starting_structure": "a calculated one from the Materials Project"}, "values": {"host_band_gap_eV": 4.64, "stable_charges": [1, 0, -1, -2], "transition_levels": [{"charges": "+1/0", "above_valence_band_eV": null, "below_conduction_band_eV": null}, {"charges": "0/-1", "above_valence_band_eV": null, "below_conduction_band_eV": null}, {"charges": "-1/-2", "above_valence_band_eV": 4.18, "below_conduction_band_eV": 0.46}], "formation_energy_with_fermi_level_at_valence_band_top_eV": {"+1": 1.39, "0": null, "-1": 2.63, "-2": 6.81}, "formation_energy_with_fermi_level_in_mid_gap_eV": 0.31, "growth_for_these_energies": {"favours_the_defect": "most", "chemical_potentials_from_elements_at_0_K_eV": {"Ti": -7.78, "Ta": -7.87}, "in_equilibrium_with": ["O₂ gas at 1000 K and 1 bar", "solid TiO₂ from the Materials Project"]}, "unpaired_electrons": {"+1": 0, "0": 1, "-1": 0, "-2": 1}}, "ground_state": {"method": "r²SCAN", "program": "our DFT code", "energy_above_hull_meV_per_atom": 56, "magnetic_order": "none"}, "notes_on_the_results": {"notes": ["Charges from +1 to −2 were calculated, in a supercell of 84 atoms whose images lie 10.0 Å apart. There, at one mean-value k-point, away from Γ, VASP relaxed 13 defect structures with PBEsol, and then, with r²SCAN, the best at each charge that the defect held. A relaxation stops, often at its first step in the second functional, once it is predicted to gain under 4 meV more in the first or 8 meV in the second, and that gain is counted. One that runs out of steps may have up to 50 meV left. The size correction (after Kumagai and Oba) uses a static permittivity of 22 to 33 by axis. Of three sites it is on the one that is lowest at a charge of −1, by 0.40 and 0.80 eV in PBEsol. Its other charges were started only there, and on another site its levels may differ. Of the five sites that Ta has, only three were calculated.", "Aligned by the mean electrostatic potential, HSE06's valence-band top lies 0.70 eV below r²SCAN's, and its conduction-band bottom 0.36 eV above r²SCAN's, whose gap is 3.57 eV with the supercell's settings. These values leave out spin–orbit coupling, which narrows the ground state's gap by 0.04 eV. Unless it is said below, a deep level stays put while those edges move, so its depth changes by that edge's shift.", "The charges' crossing (+1/−1) lies 0.62 eV above the valence-band top.", "At a charge of −1, it has 5 O at 1.81 to 1.99 Å, where Ta had 5 O at 1.85 to 2.02 Å. At a charge of −2, with one unpaired electron and 61% of the atoms' spin on one Ti, it has 5 O at 1.86 to 2.06 Å, where Ta had 5 O at 1.85 to 2.02 Å. At a charge of +1, it has 5 O at 1.76 to 2.03 Å, where Ta had 5 O at 1.85 to 2.02 Å, and lies 0.4 Å off the site, and one O atom has moved 0.9 Å off its site, and two O have formed a bond of 1.50 Å. At a charge of 0 the defect has the localised hole. 62% of its orbital is on one O, with 16% on another O nearby. The first O's bond to Ti, of 1.99 Å, lengthens by 0.15 Å, and its 2 bonds to Ta, of 2.08 Å, lengthen by between 0.02 and 0.17 Å.", "The following capture's numbers are only for information, and aren't settled, since the energy of one of its two charges isn't. At a charge of 0 the defect can capture an electron from the conduction-band bottom, which frees 3.89 eV. The atoms then move, by 3.1 amu^½ Å in mass-weighted distance, and give 1.10 eV to phonons, so the emission peaks at 2.78 eV. Of that relaxation, 0.33 eV is the correction for the cell's size, mostly for the ions' polarisation beyond it. The motion and its forces are only those within the cell. By the forces that set off that motion, the phonons' mean energy is 56 meV, and so the Huang–Rhys factor is 20. That makes the band 0.59 eV wide at half its height in the cold, and 0.66 eV at 300 K. The two states' parabolas cross 1.8 eV up, which is the classical barrier to capture without light. Any error in HSE06's gap passes into these energies.", "A hole traps itself beside it by 0.75 eV, and in the perfect crystal by 0.72 eV, so the defect hardly binds it, and the energy and levels at a charge of 0 aren't counted.", "These numbers aren't settled, and are only for information. With the Fermi level at the valence-band top, the formation energy came out at 1.88 eV at a charge of 0. A localised carrier's energy is from an orbital of the distorted cell without it, and moves with its band edge from r²SCAN to HSE06. Counted from the valence-band top, the runs put the level (+1/0) at 0.49 eV and the level (0/−1) at 0.75 eV.", "O₂ is taken as no richer than at 1000 K and 1 bar, and all else is at 0 K. With the Fermi level less than 2.01 eV below the conduction-band bottom its energy is below zero, so it would form until it had pushed the Fermi level back.", "The remaining notes are on the crystal's structure and ground state.", "The crystal lies 56 meV per atom above another structure of this formula, one built by analogy with a form of Nb₂O₅, in space group C2/c.", "Another structure of this formula, one from the Materials Project in space group C2/m, lies 42 meV per atom below the crystal."]}, "run_times": {"this_property": ["Our DFT code, r²SCAN single point (21 atoms, 48 k-points): 16 s on 4 vCPUs (AMD EPYC).", "Our DFT code, HSE06 single point with band energies (21 atoms, 3×3×3 k-mesh, bands at 6 k-points): 1.9 min on 16 vCPUs (AMD EPYC).", "Our DFT code, r²SCAN single point with band energies (21 atoms, 75 k-points, bands at 4 k-points): 26 s on 4 vCPUs (AMD EPYC).", "Our DFT code, r²SCAN DFPT Γ-point phonons, permittivity and Born charges with their ground state (21 atoms, 48 k-points, further k-points of its own for the field's response): 69 s on 16 vCPUs (AMD EPYC).", "pydefect, finite-size charge corrections, 22 runs: 2 to 4 s each on 4 vCPUs (Intel Xeon), summing to 59 s.", "Its runs, timed or not, include those on the perfect crystal, and any on an element, but not those behind its hull of competing phases."]}}